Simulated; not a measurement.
{"formula": "Y4Se3S", "space_group": "Cmmm", "property": "relaxed structure and formation energy", "method": {"name": "r²SCAN", "program": "dft", "known_error": "On compounds other than oxides and halides in our tests, it missed measured formation enthalpies by 0.06 eV per atom and volumes by 1.6% on average. Its competing phases and elements may have used one too. Put on one zero, their energies agreed within 0.13 meV per atom in nine of ten, but about one magnetic run in fifty ended in another state."}, "notes": ["A learned potential took the relaxation's first steps, and DFT finished it. No distortion of lower symmetry was looked for, except any that an order of spins or orbitals brings, so the crystal may be unstable against one.", "The hull is built from a list of measured and predicted phases of these elements, in the same method. Most of those were relaxed by a learned potential and then loosely by DFT, which in a few left the potential's cell as it was.", "In our tests the cohesive energies of 22 transition metals missed by 0.4 eV per atom on average, and a compound carries its elements' errors in proportion.", "The states at the Fermi level are averaged over about 0.1 eV.", "A label such as Y1 counts that element's sites, in the structure's order.", "The formation energy is relative to hcp Y (ferromagnetic in r²SCAN, unlike the real metal; the moments lower that metal by about 40 meV per Y atom), trigonal Se and orthorhombic S₈.", "Our list of phases has no other structure of this formula, so none was compared."], "structure": {"cell": {"a": 8.084, "b": 11.429, "c": 4.032}, "sites": [["Y", "4g", 0.2279, 0, 0], ["Y", "4j", 0, 0.2371, 0.5], ["Se", "2c", 0.5, 0, 0.5], ["Se", "4e", 0.25, 0.25, 0], ["S", "2d", 0, 0, 0.5]], "relaxed_in": "r²SCAN", "before_relaxation": {"source": "a calculated one from the Alexandria database", "space_group": "Cmmm", "cell": {"a": 8.159, "b": 11.48, "c": 4.02}, "sites": [["Y", "4g", 0.2287, 0, 0], ["Y", "4j", 0, 0.2375, 0.5], ["Se", "2c", 0.5, 0, 0.5], ["Se", "4e", 0.25, 0.25, 0], ["S", "2d", 0, 0, 0.5]]}}, "values": {"formation_energy_eV_per_atom": -2.079, "energy_above_hull_meV_per_atom": 5, "cohesive_energy_eV_per_atom": 5.46, "band_gap_eV": 0.0, "states_at_fermi_level_per_eV_per_atom": 0.37, "unenhanced_sommerfeld_coefficient_mJ_per_K2_per_mol_of_atoms": 0.88, "density_g_per_cm3": 5.57, "volume_Å3_per_atom": 23.28, "magnetic_order": "none", "dimensions_of_bonding": 3, "is_polar": false, "nearest_neighbours_Å": {"Y–S": 2.71, "Y–Se": 2.86}, "neighbours": {"Y1": "2 S at 2.73 Å, 4 Se (2 at 2.86 and 2 at 2.98 Å) and 1 Y at 3.69 Å [YS₂Se₄ octahedron, angles 85 to 95°]", "Y2": "1 S at 2.71 Å and 5 Se (4 at 2.86 and 1 at 3.00 Å) [YSSe₅ octahedron]", "Se1": "6 Y (4 at 2.98 and 2 at 3.00 Å)", "Se2": "6 Y at 2.86 Å", "S": "6 Y (2 at 2.71 and 4 at 2.73 Å)"}, "lowest_mixture_of_other_formulas": [{"formula": "Y6Se5S", "space_group": "C2/m", "share_of_atoms": 0.75, "formation_energy_eV_per_atom": -2.061, "structure_is_from": "Alexandria"}, {"formula": "Y2SeS", "space_group": "R-3m", "share_of_atoms": 0.25, "formation_energy_eV_per_atom": -2.153, "structure_is_from": "Alexandria"}], "energy_above_that_mixture_meV_per_atom": 5}, "notes_on_the_results": {"notes": ["Through its 4 Se and 2 S, Y1 shares edges with 12 Y, and corners with 6 Y (Y–S/Se–Y 180°). Through its 5 Se and 1 S, Y2 shares edges with 12 Y, and corners with 6 Y (Y–S/Se–Y 180°).", "The relaxed crystal is itself among the listed phases, one from Alexandria.", "No lower state came from starting with parallel spins."]}, "run_times": {"relaxation_and_ground_state": ["The learned potential PET-MAD, first guess at the structure, which DFT may not use (8 atoms): 16 s on 4 vCPUs (Intel Xeon).", "r²SCAN single point, 5 runs (8 atoms): from 9 s (180 k-points, light settings) to 23 s (432 k-points) on 4 vCPUs (AMD EPYC), summing to 82 s.", "r²SCAN relaxation (8 atoms, 224 k-points, 5 steps): 8 s on 16 vCPUs (AMD EPYC).", "r²SCAN single point with band energies (8 atoms, 240 k-points, bands at 185 k-points): 11 s on 16 vCPUs (AMD EPYC).", "Together these used 12 vCPU-minutes."]}}